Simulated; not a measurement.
{"material": "amorphous SiO₂/largely crystalline HfO₂ with an oxide layer of 50% Al and 50% Ta", "family": "dipole layers between amorphous silica and largely crystalline hafnia", "design": {"dopant": "Ta", "codopant": "Al", "share": 50}, "added_cations_1e14_per_cm2": {"Al": 3.63, "Ta": 3.63}, "method": "Learned potentials made this structure. NEP89 quenched the two films, and PET-MAD relaxed them, and then, with every mass set to 25 u, melted the middle of the stack at 5000 K, held it at 3200 K for 4.5 ps, cooled it to 1400 K in 9 ps and then to 100 K, and relaxed it. r²SCAN at 500 eV (PAW, Γ point, dipole correction) then relaxed it for up to 12 steps, towards 0.12 eV/Å. Atoms tagged 0 stayed where the potentials put them, and those tagged 2 moved as one body. The undoped stacks' and crystalline oxides' values were calculated beforehand in the DFT code, with the same PAW files. A threshold shift is the vacuum step of a blank, which is the same stack with a layer of HfO₂, less this stack's.", "check_against_measurements": "This method missed its check: for six elements, differences between mean shifts were 0.32 V off, where 0.25 was allowed and predicting no change gives 0.44. That supports a large change's direction, and not its size. The other quantities are unchecked. Measured with Al alone, in other stacks: +40 mV for each 10¹⁴/cm² (Suarez-Segovia et al., IEEE Electron Device Letters), and +0.12 V for 0.56 nm of its oxide (Zheng et al., IEEE Transactions on Electron Devices, 2022).", "limits": "There is no silicon channel, gate metal or fixed charge, and the layer was put at the interface by hand. The potentials have no explicit long-range electrostatics. PET-MAD's energies favour large dipoles more than r²SCAN's do, so it probably exaggerates differences between layers. The slab's free faces can set its gap. The melt's height is fixed by an assumed volume for each oxide, which the added thickness mostly repeats.", "note": "This is one small glass. Its step scatters from glass to glass by 0.6 to 1.2 V, depending on the layer, so only the mean of many is a prediction. A state's shares are as the DFT code divides it among the atoms, and another division would give other shares.", "zero_of_the_shifts": "The blank only adds HfO₂ to HfO₂, which should shift nothing, yet its vacuum step lies 0.26 ± 0.05 V from that of the stack with no layer, for an unknown cause. So the zero of these shifts is unsure by about that much, and those from the blank were mostly more negative than the measured ones.", "threshold_shift_of_all_cells_V": {"mean": 0.101, "standard_error": 0.066, "cells": 125, "mean_from_the_stack_with_no_layer": 0.368}, "r2SCAN": {"vacuum_step_hafnia_less_silica_eV": -0.946, "slab_gap_eV": 4.054, "highest_filled_state_shares": {"Si": 0.0, "O": 0.95, "Hf": 0.04, "Al": 0.0, "Ta": 0.0}, "lowest_empty_state_shares": {"Si": 0.01, "O": 0.36, "Hf": 0.09, "Al": 0.01, "Ta": 0.53}, "threshold_shift_V": -0.594, "largest_force_left_eV_per_angstrom": 0.191, "dopants": {"Al": {"effective_coordination_number": 4.33, "oxygen_bond_angstrom": 1.805, "share_of_its_oxygens_on_Si": 0.19, "share_of_its_oxygens_on_Hf": 0.56}, "Ta": {"effective_coordination_number": 5.01, "oxygen_bond_angstrom": 1.932, "share_of_its_oxygens_on_Si": 0.2, "share_of_its_oxygens_on_Hf": 0.6}}, "Si_O_Si_bridges": 44, "oxygens_on_one_Si": 8, "O_O_bonds": 0}, "structure_from_the_learned_potentials": {"cell_angstrom": [10.5, 10.5, 30.0], "elements": "Si O Si O O O O Si Si Si O Si Si O O O O O Si O O O Si Si O O Si O O Si Si O Si O O O O O Si O O Si O O O O O Si Si O O O O Si Si O O O O O O Si Si O O O O Si O Si O O O Hf Hf O Hf Hf O Hf Hf O O O O O O O O O Hf Hf Hf O O O O O O O Hf Hf Hf Hf O O O O Hf O O O Hf O O Hf O O O O O Hf O O O O O Hf O O O O Hf O Hf Hf Hf Hf O O O O O Hf O Al O O O Ta O Al Ta O O O Ta Al O O O Ta Al O O O O O", "tags": "111110010000110110011101010101100001001110000101001011000001110010111011222111211211211111222111121211121212111112122212112122121112111112111221111111111111111111111111", "positions_angstrom": [[6.394, 6.93, 9.915], [0.51, 8.63, 14.281], [1.989, 4.358, 10.966], [3.585, 1.421, 12.656], [7.387, 0.334, 10.337], [4.228, 0.771, 6.314], [3.615, 0.023, 8.669], [10.184, 5.824, 10.233], [8.544, 1.323, 6.43], [1.654, 8.799, 6.935], [7.317, 7.693, 6.412], [6.32, 3.353, 6.467], [8.214, 6.28, 12.098], [7.338, 3.083, 10.379], [10.498, 6.438, 8.856], [6.786, 6.191, 11.342], [9.204, 6.837, 10.966], [3.289, 8.769, 6.765], [4.272, 9.977, 7.284], [6.694, 8.475, 10.084], [0.252, 0.21, 12.56], [2.157, 4.752, 15.817], [1.027, 1.058, 6.146], [5.949, 3.057, 9.523], [3.034, 5.487, 8.331], [4.94, 2.212, 10.456], [7.544, 6.204, 7.054], [0.985, 5.616, 11.105], [8.376, 9.32, 8.295], [4.972, 1.33, 11.842], [8.766, 3.463, 10.955], [3.107, 3.1, 7.441], [0.102, 6.146, 7.276], [7.594, 2.522, 5.882], [7.888, 10.376, 6.015], [9.793, 2.277, 11.316], [9.104, 5.886, 6.747], [1.35, 9.315, 8.476], [3.279, 1.219, 14.241], [9.861, 10.481, 10.075], [9.424, 4.439, 9.888], [2.081, 4.222, 7.976], [1.308, 1.248, 7.751], [0.946, 4.78, 6.968], [2.177, 1.953, 5.368], [1.885, 3.52, 12.324], [8.712, 1.345, 8.075], [6.555, 9.656, 11.145], [7.343, 9.203, 7.015], [6.665, 4.953, 6.474], [6.181, 1.706, 12.859], [1.139, 9.95, 5.888], [5.092, 10.278, 11.353], [4.107, 5.499, 9.54], [8.544, 0.18, 9.199], [5.803, 9.532, 7.406], [6.145, 2.661, 7.945], [0.892, 7.412, 6.626], [7.179, 6.339, 8.633], [8.626, 4.563, 12.342], [1.628, 3.704, 9.487], [0.19, 0.878, 11.116], [2.012, 0.276, 8.863], [4.918, 3.121, 5.63], [3.463, 5.003, 10.923], [10.025, 1.533, 5.786], [1.646, 0.878, 10.344], [0.566, 10.229, 14.087], [5.372, 4.536, 9.324], [3.613, 2.255, 6.14], [4.789, 6.938, 9.687], [6.953, 8.996, 12.581], [1.982, 9.653, 22.784], [8.988, 7.982, 23.914], [0.248, 5.545, 22.305], [10.386, 5.843, 20.307], [8.932, 2.641, 21.768], [6.448, 1.571, 14.875], [8.997, 4.556, 22.811], [0.337, 4.041, 19.289], [5.644, 8.05, 20.285], [7.238, 6.737, 24.042], [7.178, 5.65, 16.697], [7.354, 1.214, 21.532], [5.486, 1.589, 23.488], [2.047, 10.21, 19.382], [7.061, 6.194, 20.313], [8.757, 0.142, 18.58], [0.264, 6.951, 16.19], [5.157, 9.959, 18.246], [3.729, 0.254, 23.321], [7.23, 0.253, 23.332], [5.485, 7.99, 23.907], [4.012, 9.176, 20.497], [3.775, 3.678, 21.237], [0.891, 5.784, 13.685], [6.49, 6.382, 14.236], [3.74, 9.176, 24.624], [5.506, 8.475, 15.414], [8.988, 1.586, 23.504], [0.135, 0.468, 19.469], [1.486, 8.312, 17.055], [3.874, 0.711, 19.22], [3.748, 5.548, 22.304], [1.744, 7.419, 18.849], [1.987, 1.59, 23.486], [3.714, 6.482, 20.327], [1.977, 7.083, 22.107], [6.381, 5.354, 18.543], [3.652, 1.164, 21.443], [7.396, 8.874, 20.425], [5.577, 1.781, 19.751], [2.08, 2.64, 21.676], [5.498, 4.562, 22.801], [8.787, 7.199, 18.31], [0.227, 0.252, 23.331], [5.479, 7.082, 22.101], [3.738, 6.735, 24.044], [8.717, 7.234, 13.318], [0.234, 9.172, 24.632], [3.412, 7.049, 17.149], [8.796, 10.199, 16.484], [7.228, 9.174, 24.632], [7.435, 3.477, 14.64], [1.997, 4.56, 22.802], [0.238, 6.731, 24.051], [8.396, 8.201, 15.804], [7.253, 5.546, 22.304], [7.208, 3.632, 18.456], [7.415, 1.33, 16.804], [10.404, 3.177, 14.371], [5.487, 9.654, 22.772], [3.517, 3.634, 16.79], [0.067, 9.011, 20.388], [7.422, 1.742, 18.82], [9.007, 7.773, 20.191], [5.53, 2.621, 21.684], [1.984, 7.985, 23.912], [9.769, 4.581, 17.659], [7.235, 3.679, 21.274], [0.271, 3.62, 21.391], [8.991, 7.078, 22.106], [8.982, 9.649, 22.786], [2.153, 8.432, 20.484], [2.775, 2.63, 14.866], [6.446, 4.891, 15.221], [3.04, 9.487, 16.664], [3.512, 1.919, 17.737], [0.173, 9.699, 17.464], [4.622, 8.558, 17.036], [1.458, 2.233, 19.66], [3.12, 6.024, 18.669], [7.104, 8.245, 14.352], [2.034, 4.633, 18.514], [9.297, 2.377, 19.642], [9.149, 5.541, 14.968], [1.501, 4.09, 14.175], [8.957, 4.049, 14.105], [5.179, 3.78, 15.699], [7.36, 10.255, 14.832], [4.51, 4.867, 18.196], [9.134, 6.09, 16.842], [10.324, 7.011, 14.341], [2.094, 0.154, 14.392], [5.661, 7.412, 18.366], [4.637, 0.858, 15.041], [10.019, 0.412, 15.128], [0.136, 0.996, 21.488]]}, "structure_after_r2SCAN": {"cell_angstrom": [10.5, 10.5, 30.0], "elements": "Si O Si O O O O Si Si Si O Si Si O O O O O Si O O O Si Si O O Si O O Si Si O Si O O O O O Si O O Si O O O O O Si Si O O O O Si Si O O O O O O Si Si O O O O Si O Si O O O Hf Hf O Hf Hf O Hf Hf O O O O O O O O O Hf Hf Hf O O O O O O O Hf Hf Hf Hf O O O O Hf O O O Hf O O Hf O O O O O Hf O O O O O Hf O O O O Hf O Hf Hf Hf Hf O O O O O Hf O Al O O O Ta O Al Ta O O O Ta Al O O O Ta Al O O O O O", "tags": "111110010000110110011101010101100001001110000101001011000001110010111011222111211211211111222111121211121212111112122212112122121112111112111221111111111111111111111111", "positions_angstrom": [[6.364, 6.953, 9.881], [0.335, 8.598, 14.514], [1.974, 4.403, 10.948], [3.384, 1.293, 12.602], [7.366, 0.34, 10.327], [4.228, 0.771, 6.314], [3.615, 0.023, 8.669], [10.182, 5.848, 10.247], [8.544, 1.323, 6.43], [1.654, 8.799, 6.935], [7.317, 7.693, 6.412], [6.32, 3.353, 6.467], [8.144, 6.279, 12.074], [7.318, 3.074, 10.362], [10.498, 6.438, 8.856], [6.735, 6.207, 11.301], [9.19, 6.836, 10.997], [3.289, 8.769, 6.765], [4.272, 9.977, 7.284], [6.669, 8.496, 10.039], [0.192, 0.093, 12.538], [1.89, 4.726, 15.781], [1.027, 1.058, 6.146], [5.917, 3.05, 9.524], [3.034, 5.487, 8.331], [4.858, 2.239, 10.442], [7.544, 6.204, 7.054], [1.015, 5.694, 11.083], [8.376, 9.32, 8.295], [4.797, 1.295, 11.792], [8.74, 3.45, 10.962], [3.107, 3.1, 7.441], [0.102, 6.146, 7.276], [7.594, 2.522, 5.882], [7.888, 10.376, 6.015], [9.748, 2.239, 11.324], [9.104, 5.886, 6.747], [1.35, 9.315, 8.476], [3.027, 1.174, 14.188], [9.847, 10.446, 10.073], [9.448, 4.437, 9.936], [2.081, 4.222, 7.976], [1.308, 1.248, 7.751], [0.946, 4.78, 6.968], [2.177, 1.953, 5.368], [1.781, 3.572, 12.299], [8.712, 1.345, 8.075], [6.469, 9.679, 11.089], [7.343, 9.203, 7.015], [6.665, 4.953, 6.474], [5.962, 1.667, 12.842], [1.139, 9.95, 5.888], [4.989, 10.283, 11.223], [4.104, 5.504, 9.538], [8.544, 0.18, 9.199], [5.803, 9.532, 7.406], [6.145, 2.661, 7.945], [0.892, 7.412, 6.626], [7.179, 6.339, 8.633], [8.528, 4.558, 12.325], [1.62, 3.721, 9.486], [0.16, 0.842, 11.122], [2.012, 0.276, 8.863], [4.918, 3.121, 5.63], [3.462, 5.013, 10.927], [10.025, 1.533, 5.786], [1.615, 0.869, 10.344], [0.332, 10.196, 14.115], [5.366, 4.541, 9.323], [3.613, 2.255, 6.14], [4.763, 6.954, 9.645], [6.757, 9.0, 12.541], [1.272, 9.494, 22.702], [8.278, 7.823, 23.832], [-0.461, 5.386, 22.224], [9.703, 5.772, 20.243], [8.22, 2.484, 21.68], [6.158, 1.602, 14.86], [8.287, 4.396, 22.73], [-0.272, 3.972, 19.213], [5.038, 7.851, 20.244], [6.528, 6.578, 23.96], [6.734, 5.548, 16.619], [6.648, 1.035, 21.443], [4.776, 1.43, 23.407], [1.42, 10.193, 19.506], [6.356, 6.0, 20.218], [8.15, -0.146, 18.505], [-0.149, 6.898, 16.283], [5.054, 10.074, 18.082], [3.019, 0.095, 23.239], [6.52, 0.094, 23.251], [4.775, 7.831, 23.826], [3.461, 9.053, 20.111], [3.052, 3.531, 21.153], [0.565, 5.812, 13.681], [6.178, 6.359, 14.162], [3.03, 9.017, 24.542], [5.124, 8.45, 15.368], [8.278, 1.426, 23.422], [-0.5, 0.378, 19.415], [1.106, 8.431, 16.902], [3.292, 0.492, 18.975], [3.038, 5.389, 22.222], [1.151, 7.456, 18.671], [1.277, 1.43, 23.404], [3.055, 6.424, 20.197], [1.267, 6.924, 22.026], [5.839, 5.184, 18.41], [2.957, 0.994, 21.384], [6.749, 8.711, 20.457], [4.857, 1.612, 19.698], [1.365, 2.458, 21.589], [4.789, 4.403, 22.719], [8.148, 7.132, 18.278], [-0.483, 0.092, 23.25], [4.769, 6.923, 22.02], [3.028, 6.576, 23.963], [8.502, 7.257, 13.318], [-0.476, 9.012, 24.551], [2.929, 7.194, 17.012], [8.402, 10.178, 16.408], [6.518, 9.016, 24.551], [7.182, 3.455, 14.537], [1.288, 4.4, 22.721], [-0.471, 6.572, 23.969], [8.044, 8.145, 15.75], [6.543, 5.387, 22.222], [6.363, 3.361, 18.379], [7.14, 1.342, 16.711], [10.184, 3.169, 14.303], [4.777, 9.496, 22.69], [3.229, 3.509, 16.616], [-0.539, 8.895, 20.335], [6.724, 1.435, 18.757], [8.406, 7.693, 20.157], [4.796, 2.45, 21.595], [1.274, 7.826, 23.831], [9.117, 4.484, 17.625], [6.518, 3.513, 21.216], [-0.441, 3.492, 21.286], [8.281, 6.92, 22.024], [8.272, 9.49, 22.705], [1.547, 8.326, 20.382], [2.484, 2.601, 14.731], [6.146, 4.836, 15.086], [2.736, 9.686, 17.165], [2.946, 1.916, 17.656], [-0.218, 9.799, 17.385], [4.33, 8.598, 17.049], [0.723, 2.156, 19.528], [2.509, 6.036, 18.488], [6.749, 8.223, 14.308], [1.36, 4.708, 18.554], [8.527, 2.157, 19.577], [8.806, 5.521, 14.955], [1.247, 4.132, 14.111], [8.723, 4.03, 14.101], [4.92, 3.649, 15.544], [6.986, 10.213, 14.812], [3.923, 4.91, 17.979], [8.669, 6.076, 16.842], [9.997, 6.988, 14.444], [1.863, 0.101, 14.482], [5.191, 7.355, 18.266], [4.349, 0.863, 15.054], [9.665, 0.367, 14.993], [-0.527, 0.895, 21.428]]}, "run_times": ["melt and quench of 2 cells with the learned potential PET-MAD, 64 runs (168 atoms): 2,241 to 5,120 s each on 4 vCPUs (AMD EPYC, Intel Xeon).", "r²SCAN relaxation, 128 runs (168 atoms): 85 to 1,260 s each on 16 vCPUs (AMD EPYC, Intel Xeon).", "HSE06 single point, 3 runs (168 atoms): 426 to 1,190 s each on 16 vCPUs (AMD EPYC, Intel Xeon)."]}